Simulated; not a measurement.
{"formula": "Ag4HgGe2S7", "space_group": "Cc", "property": "point defect", "of": {"defect": "Ge vacancy", "site": ["Ge", "4a", 0.3487, 0.3291, 0.7844]}, "method": {"name": "r²SCAN supercell at one k-point, searched from several starting structures in PBEsol, corrected for its size, and set against HSE06's band edges", "program": "VASP 6.6.1, with our DFT code for the band edges and the permittivity, and pydefect 0.10.1 for the correction", "known_error": "This sort of defect wasn't checked systematically, but donors' levels deeper than 0.1 eV were 0.4 eV from measured ones on average, and anion vacancies' 0.6 eV; formation energies were 0.5 eV off for Schottky and Frenkel pairs, nearly all in halides, and a like calculation of neutral oxygen vacancies was 0.8 eV off."}, "notes": ["At a charge of −2 or above, the vacancy's holes can bond the anions around it in many ways. So further starting structures brought those anions together, or moved one towards the empty site. The most promising new structures, if any, were also relaxed in r²SCAN, and count where it finds them clearly lower. A still lower one isn't ruled out.", "The remaining notes are on the crystal's structure and ground state.", "r²SCAN puts Cu's and Ag's filled d levels too high, so such a compound's gap is typically 0.6 to 1.1 eV too narrow, and can close."], "caution": "Some of these results are doubtful; see the notes after them.", "values": {"host_band_gap_eV": 1.62, "stable_charges": [2, 1, 0, -2], "further_charges_may_be_stable": true, "transition_levels": [{"charges": "+2/+1", "above_valence_band_eV": 0.49, "below_conduction_band_eV": 1.14}, {"charges": "+1/0", "above_valence_band_eV": 0.99, "below_conduction_band_eV": 0.64}, {"charges": "0/-2", "above_valence_band_eV": 1.03, "below_conduction_band_eV": 0.59}], "formation_energy_with_fermi_level_at_valence_band_top_eV": {"+2": 0.18, "+1": 0.67, "0": 1.66, "-1": 3.07, "-2": 3.73, "-3": 5.5, "-4": 7.07}, "formation_energy_with_fermi_level_in_mid_gap_eV": 1.48, "growth_for_these_energies": {"favours_the_defect": "most", "chemical_potentials_from_elements_at_0_K_eV": {"Ge": -1.28}, "in_equilibrium_with": ["elemental S", "solid Ag₂GeS₃ from our own calculations", "solid Ag₈GeS₆ from the Materials Project"]}, "opposite_growth": {"chemical_potentials_from_elements_at_0_K_eV": {"Ge": -0.03}, "in_equilibrium_with": ["elemental Hg", "solid Ag₂HgGeS₄ from the Materials Project", "solid Ag₂GeS₃ from our own calculations", "solid GeS₂ from the Materials Project"], "adds_to_formation_energy_eV": 1.25}, "unpaired_electrons": {"+2": 0, "+1": 1, "0": 0, "-2": 0}}, "structure": {"cell": {"a": 17.621, "b": 6.818, "c": 10.585, "beta": 92.79}, "sites": [["Ag", "4a", 0, 0.1067, 0], ["Ag", "4a", 0.0644, 0.2815, 0.3645], ["Ag", "4a", 0.2144, 0.3136, 0.0716], ["Ag", "4a", 0.2775, 0.1711, 0.4555], ["Hg", "4a", 0.4293, 0.1648, 0.186], ["Ge", "4a", 0.1385, 0.179, 0.7119], ["Ge", "4a", 0.3487, 0.3291, 0.7844], ["S", "4a", 0.0495, 0.3299, 0.8215], ["S", "4a", 0.1074, 0.1254, 0.1683], ["S", "4a", 0.1638, 0.3384, 0.5404], ["S", "4a", 0.2439, 0.1703, 0.8556], ["S", "4a", 0.3147, 0.3594, 0.2522], ["S", "4a", 0.3902, 0.1855, 0.6122], ["S", "4a", 0.4342, 0.2882, 0.9418]], "relaxed_in": "r²SCAN", "starting_structure": "a calculated one from the Materials Project"}, "ground_state": {"method": "r²SCAN", "program": "our DFT code", "energy_above_hull_meV_per_atom": 3, "magnetic_order": "none"}, "notes_on_the_results": {"notes": ["Charges from +2 to −4 were calculated, in a supercell of 84 atoms whose images lie 10.6 Å apart. There, at one mean-value k-point, away from Γ, VASP relaxed 60 defect structures with PBEsol, and then, with r²SCAN, the best at each charge that the defect held. A relaxation stops, often at its first step in the second functional, once it is predicted to gain under 4 meV more in the first or 8 meV in the second, and that gain is counted. One that runs out of steps may have up to 50 meV left. The size correction (after Kumagai and Oba) uses a static permittivity of 11.6 to 14.5 by axis. Of two sites it is on the one that is lowest at a charge of −4, by 1.14 eV in PBEsol. Its other charges were started only there, and on another site its levels may differ.", "Aligned by the mean electrostatic potential, HSE06's valence-band top lies 0.49 eV below r²SCAN's, and its conduction-band bottom 0.21 eV above r²SCAN's, whose gap is 0.92 eV with the supercell's settings. These values leave out spin–orbit coupling, which hardly changes the ground state's gap. Unless it is said below, a deep level stays put while those edges move, so its depth changes by that edge's shift.", "The level (0/−2) takes more than one electron at once (negative U), and there the charge −1 lies 0.38 eV higher.", "At a charge of −2, one S atom nearby moves 1.3 Å, and then has 1 S at 2.06 Å and 1 Hg at 2.39 Å. At a charge of 0, one S atom nearby moves 1.9 Å, into the empty site, and then has 2 S at 2.05 to 2.09 Å. At a charge of +1, with one unpaired electron and 35% of the atoms' spin on one S, one S atom nearby moves 2.2 Å, into the empty site, and then has 2 S at 2.03 Å. At a charge of +2, one S atom nearby moves 2.3 Å, into the empty site, and then has 2 S at 2.01 Å.", "At a charge of −4 it or the atoms near it can rearrange, but the best such structure that was found misses being stable by 0.09 eV where it comes nearest: one Hg atom nearby moves 1.1 Å, and then has 2 S at 2.31 to 2.41 Å, while 2 other Hg atoms move 0.7 to 0.9 Å.", "These energies put the crystal 3 meV per atom above its competing phases of other formulas, which is within the functional's error, so it is taken as level with them, which narrows the chemical potentials' range or fixes them.", "The following capture's numbers are only for information, and aren't settled, since its level may in truth be shallow. At a charge of −1 the defect can capture an electron from the conduction-band bottom, which frees 0.97 eV. The atoms then move, by 17.1 amu^½ Å in mass-weighted distance, and give 0.88 eV to phonons, so the emission peaks at 0.09 eV. Of that relaxation, 0.15 eV is the correction for the cell's size, mostly for the ions' polarisation beyond it. The motion and its forces are only those within the cell. By the forces that set off that motion, the phonons' mean energy is 18 meV, and so the Huang–Rhys factor is 50. That makes the band 0.29 eV wide at half its height in the cold, and 0.51 eV at 300 K. The two states' parabolas cross 0.00 eV up, which is the classical barrier to capture without light. Any error in HSE06's gap passes into these energies. This capture is at the level (−1/−2), 0.66 eV above the valence-band top and 0.97 eV below the conduction-band bottom. That isn't among the levels above, since the state at a charge of −1 misses being stable by 0.38 eV where it comes nearest. In that state, with one unpaired electron and 60% of the atoms' spin on two S, one S atom nearby moves 1.6 Å towards the site, and then has 1 S at 2.04 Å.", "With the Fermi level at the conduction-band bottom, Hg on Ge's site and a distant vacancy of Hg together cost 1.6 eV less, so there this vacancy may turn into such a pair.", "The size correction reaches 2.1 eV, so the energy at a charge of −4 is less sure. The level (+2/+1) lies inside r²SCAN's own valence band, and would leave the gap if it moved with that edge to HSE06's. Only the nearest neighbours are listed, so longer bonds may be left out."]}, "run_times": {"this_property": ["Our DFT code, HSE06 single point with band energies (28 atoms, 30 k-points, bands at 3 k-points): 9.1 min on 32 vCPUs (AMD EPYC).", "Our DFT code, r²SCAN single point with band energies (28 atoms, 30 k-points, bands at 4 k-points): 18 s on 16 vCPUs (AMD EPYC).", "Our DFT code, r²SCAN DFPT Γ-point phonons, permittivity and Born charges with their ground state (28 atoms, 45 k-points, 144-point k-mesh for the density and further k-points of its own for the field's response): 14 min on 16 vCPUs (AMD EPYC).", "Our DFT code, r²SCAN DFPT Γ-point phonons with their ground state (28 atoms, 162 k-points): 23 min on 16 vCPUs (AMD EPYC).", "pydefect, finite-size charge corrections, 55 runs: 2 to 4 s each on 4 vCPUs, summing to 2.1 min.", "Its runs, timed or not, include those on the perfect crystal, and any on an element, but not those behind its hull of competing phases."]}}